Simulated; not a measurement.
{"formula": "Cu2MnAlSe4", "space_group": "I-42m", "property": "relaxed structure and formation energy", "method": {"name": "r²SCAN", "program": "dft", "known_error": "On magnetic metals in our tests, it missed measured formation enthalpies by 0.08 eV per atom and volumes by 2% on average. Its competing phases and elements may have used one too. Put on one zero, their energies agreed within 0.13 meV per atom in nine of ten, but about one magnetic run in fifty ended in another state."}, "notes": ["A learned potential took the relaxation's first steps, and DFT finished it. No distortion of lower symmetry was looked for, except any that an order of spins or orbitals brings, so the crystal may be unstable against one.", "The hull is built from a list of measured and predicted phases of these elements, in the same method. Most of those were relaxed by a learned potential and then loosely by DFT, which in a few left the potential's cell as it was.", "In our tests the cohesive energies of 22 transition metals missed by 0.4 eV per atom on average, and a compound carries its elements' errors in proportion.", "The states at the Fermi level are averaged over about 0.1 eV.", "Our list of phases has no other structure of this formula, so none was compared.", "Without a U, r²SCAN can turn an insulating sulfide or selenide with moments into a metal, as r²SCAN did GaV₄S₈ in our tests, though most such metals had no gap in HSE06 either.", "r²SCAN can give a metal moments that are too large, or that the real one lacks, and can choose the wrong order."], "caution": "Some of these results are doubtful; see the notes after them.", "values": {"formation_energy_eV_per_atom": -0.659, "energy_above_hull_meV_per_atom": 8, "cohesive_energy_eV_per_atom": 3.75, "band_gap_eV": 0.0, "states_at_fermi_level_per_eV_per_atom": 0.41, "unenhanced_sommerfeld_coefficient_mJ_per_K2_per_mol_of_atoms": 0.97, "density_g_per_cm3": 4.94, "volume_Å3_per_atom": 22.03, "magnetic_order": "ferromagnetic", "kind_of_order_is_decided_in_this_method": true, "net_moment_μB_per_formula_unit": 4.0, "dimensions_of_bonding": 3, "is_polar": false, "nearest_neighbours_Å": {"Al–Se": 2.4, "Cu–Se": 2.41, "Mn–Se": 2.5}, "neighbours": {"Cu": "4 Se at 2.41 Å [CuSe₄ tetrahedron]", "Mn": "4 Se at 2.50 Å [MnSe₄ tetrahedron]", "Al": "4 Se at 2.40 Å [AlSe₄ tetrahedron]", "Se": "1 Al at 2.40 Å, 2 Cu at 2.41 Å and 1 Mn at 2.50 Å"}, "shortest_distances_of_other_pairs_Å": {"Cu–Mn": 3.96, "Cu–Al": 3.96, "Cu–Cu": 3.97, "Mn–Al": 3.97}, "lowest_mixture_of_other_formulas": [{"formula": "CuAlSe2", "space_group": "I-42d", "share_of_atoms": 0.5, "formation_energy_eV_per_atom": -0.753, "structure_is_from": "the Materials Project"}, {"formula": "CuMn2Se4", "space_group": "Fd-3m", "share_of_atoms": 0.219, "formation_energy_eV_per_atom": -0.651, "structure_is_by_analogy": true}, {"formula": "Cu3Se2", "space_group": "P-42_1m", "share_of_atoms": 0.156, "formation_energy_eV_per_atom": -0.191, "structure_is_from": "the Materials Project"}, {"formula": "MnSe", "space_group": "F-43m", "share_of_atoms": 0.125, "formation_energy_eV_per_atom": -0.94, "structure_is_from": "the Materials Project"}], "energy_above_that_mixture_meV_per_atom": 8}, "structure": {"cell": {"a": 5.619, "c": 11.164}, "sites": [["Cu", "4d", 0, 0.5, 0.25], ["Mn", "2a", 0, 0, 0], ["Al", "2b", 0, 0, 0.5], ["Se", "8i", 0.2426, 0.2426, 0.3716]], "relaxed_in": "r²SCAN", "before_relaxation": {"source": "a calculated one from the Alexandria database", "space_group": "I-42m", "cell": {"a": 5.654, "c": 11.199}, "sites": [["Cu", "4d", 0, 0.5, 0.25], ["Mn", "2a", 0, 0, 0], ["Al", "2b", 0, 0, 0.5], ["Se", "8i", 0.2456, 0.2456, 0.3725]]}}, "notes_on_the_results": {"notes": ["Through its 4 Se, Cu shares corners with 4 Cu (Cu–Se–Cu 111°), 4 Mn and 4 Al. Through its 4 Se, Mn shares corners with 8 Cu and 4 Al. Through its 4 Se, Al shares corners with 8 Cu and 4 Mn.", "The formation energy is relative to fcc Cu, antiferromagnetic δ-Mn (lower in r²SCAN than its usual form), fcc Al and trigonal Se.", "The MnSe in the mixture lies 40 meV per atom below its usual form, which is in space group Fm-3m (COD 1541251).", "The Mn ions lie on a symmetry axis and, by a rough count from the net moment, may have their d level partly filled. Uniform strains that split it led to no clearly lower state, but no run started from a Jahn–Teller distortion that alternates from ion to ion. So r²SCAN could have missed a gap that needs such a distortion, or an order of the orbitals or charges."]}, "run_times": {"relaxation_and_ground_state": ["The learned potential PET-OMat, first guess at the structure, which DFT may not use (8 atoms): 10 s on 4 vCPUs (AMD EPYC).", "r²SCAN single point, 9 runs (spin-polarised): from 13 s (8 atoms, 75 k-points) to 57 s (16 atoms, 128 k-points, light settings) on 4 vCPUs (AMD EPYC), summing to 4.2 min.", "r²SCAN single point, 4 runs (spin-polarised): from 24 s (16 atoms, 128 k-points, light settings) to 83 s (32 atoms, 128 k-points, light settings) on 16 vCPUs (AMD EPYC), summing to 3.1 min.", "r²SCAN relaxation, 2 runs (spin-polarised, 5 steps): 19 s (8 atoms, 245 k-points) and 50 s (16 atoms, 128 k-points) on 16 vCPUs (AMD EPYC).", "r²SCAN single point with band energies, 2 runs (8 atoms, 600 k-points, spin-polarised): 18 s (bands at 6 k-points) and 28 s (bands at 114 k-points) on 16 vCPUs (AMD EPYC).", "Together these used 99 vCPU-minutes."]}}